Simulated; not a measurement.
{"formula": "Mg2MnGaN4", "space_group": "Pmn2_1", "property": "band gap", "method": {"name": "HSE06, without phonons or spin–orbit coupling", "program": "dft", "known_error": "In our tests on 44 magnetic insulators of 3d metals, HSE06 missed the measured gap, mostly an edge of absorption, by 0.7 eV on average, and was usually too wide."}, "notes": ["The least direct gap is taken within one spin.", "HSE06 can hold up moments and open a false gap in a compound that is really a metal, as many with one d electron or a mixed valence are.", "Coordinates of k are in the reciprocal axes of the conventional cell.", "The remaining notes are on the crystal's structure and ground state.", "r²SCAN can choose the wrong magnetic order, or give one to a crystal that really has none."], "caution": "The crystal's structure or ground state is in some doubt; see the notes after the results.", "structure": {"cell": {"a": 6.372, "b": 5.7, "c": 5.14}, "sites": [["Mg", "4b", 0.2486, 0.1726, 0], ["Mn", "2a", 0, 0.6675, 0.0063], ["Ga", "2a", 0, 0.3468, 0.5048], ["N", "2a", 0, 0.3778, 0.8832], ["N", "2a", 0, 0.6539, 0.3491], ["N", "4b", 0.2375, 0.8174, 0.9087]], "relaxed_in": "r²SCAN", "starting_structure": "a calculated one from the Alexandria database"}, "values": {"band_gap_eV": 1.6, "gap_type": "indirect", "valence_top_at": "Γ", "conduction_bottom_at": "zone-boundary point k = (0.5, 0, 0)", "least_direct_gap_eV": 1.83, "least_direct_gap_at": "zone-boundary point k = (0, 0.5, 0)"}, "ground_state": {"method": "r²SCAN", "program": "dft", "energy_above_hull_meV_per_atom": 135, "band_gap_eV": 0.52, "magnetic_order": "ferromagnetic"}, "notes_on_the_results": {"notes": ["Both edges belong to the majority spin.", "The remaining notes are on the crystal's structure and ground state.", "The gap depends on the magnetic order: on the k-points of the final runs in r²SCAN, an order with opposed spins at +1.1 meV per Mn has a gap about 0.7 eV wider than the given order's."]}, "run_times": {"this_property": ["HSE06 single point with band energies (16 atoms, 54 k-points, bands at 5 k-points, spin-polarised): 54 s on 16 vCPUs (AMD EPYC)."]}}